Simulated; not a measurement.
{"formula": "AgCu2NbSe4", "space_group": "P-42m", "property": "point defect", "of": {"defect": "W on Nb's site"}, "method": {"name": "r²SCAN+rVV10 supercell at one k-point, searched from several starting structures in PBEsol, corrected for its size, and set against HSE06's band edges", "program": "VASP 6.6.1, with our DFT code for the band edges and the permittivity, and pydefect 0.10.1 for the correction"}, "notes": ["Charges from +1 to −1 were calculated, in a supercell of 48 atoms whose images lie 10.0 Å apart. There, at one mean-value k-point, away from Γ, VASP relaxed eleven defect structures with PBEsol, and then, with r²SCAN+rVV10, the best at each charge that the defect held. A relaxation stops, often at its first step in the second functional, once it is predicted to gain under 4 meV more in the first or 8 meV in the second, and that gain is counted. One that runs out of steps may have up to 50 meV left. The size correction (after Kumagai and Oba) uses a static permittivity of 6.4 to 7.2 by axis.", "Where W has a partly filled d or f shell, its levels are less sure, since r²SCAN misplaces such a shell.", "Each charge's spin was chosen at a k-point that splits degenerate levels, and in PBEsol unless another came close there, so a higher one may be the true one. Only the nearest neighbours are listed, so longer bonds may be left out.", "Spin–orbit coupling is left out, though it is strong in the 5d shell of W, so any level or spin that involves that shell is less sure.", "The remaining notes are on the crystal's structure and ground state.", "r²SCAN+rVV10 puts Cu's and Ag's filled d levels too high, so such a compound's gap is typically 0.6 to 1.1 eV too narrow, and can close."], "caution": "Some of these results are doubtful; see the notes after them.", "structure": {"cell": {"a": 5.649, "c": 6.034}, "sites": [["Ag", "1a", 0, 0, 0], ["Cu", "2f", 0.5, 0, 0.5], ["Nb", "1c", 0, 0, 0.5], ["Se", "4n", 0.2566, 0.2566, 0.274]], "relaxed_in": "r²SCAN+rVV10", "starting_structure": "a calculated one, made by putting other elements into a structure from the Materials Project or the Crystallography Open Database and relaxing it with the learned potential PET-OMat"}, "values": {"host_band_gap_eV": 2.02, "stable_charges": null, "transition_levels": [{"charges": "+1/0", "above_valence_band_eV": null, "below_conduction_band_eV": null}, {"charges": "0/-1", "above_valence_band_eV": null, "below_conduction_band_eV": null}], "formation_energy_with_fermi_level_at_valence_band_top_eV": {"+1": 0.15, "0": null, "-1": 3.39}, "formation_energy_with_fermi_level_in_mid_gap_eV": null, "growth_for_these_energies": {"favours_the_defect": "most", "chemical_potentials_from_elements_at_0_K_eV": {"W": -1.64, "Nb": -2.9}, "in_equilibrium_with": ["solid Ag₂Se from the Materials Project", "solid NbSe₃ from the Materials Project", "solid Cu₃NbSe₄ from the Materials Project", "solid WSe₂ from the Materials Project"]}, "unpaired_electrons": {"+1": 0, "0": 1, "-1": 2}}, "ground_state": {"method": "r²SCAN+rVV10", "program": "our DFT code", "energy_above_hull_meV_per_atom": 0, "magnetic_order": "none"}, "notes_on_the_results": {"notes": ["Aligned by the mean electrostatic potential, HSE06's valence-band top lies 0.42 eV below r²SCAN+rVV10's, and its conduction-band bottom 0.21 eV above r²SCAN+rVV10's, whose gap is 1.40 eV with the supercell's settings. Unless it is said below, a deep level stays put while those edges move, so its depth changes by that edge's shift.", "The charges' crossing (+1/−1) lies 1.62 eV above the valence-band top.", "At a charge of +1, it has 4 Se at 2.41 Å and 4 Cu at 2.81 Å, where Nb had 4 Se at 2.46 Å and 4 Cu at 2.82 Å. At a charge of −1, with two unpaired electrons and 60% of the atoms' spin on one W, it has 4 Se at 2.44 Å and 4 Cu at 2.82 Å, where Nb had 4 Se at 2.46 Å and 4 Cu at 2.82 Å. At a charge of 0 the defect has the localised electron. 55% of its orbital is on one W. The W's 4 bonds to Se, of 2.41 Å, lengthen by 0.02 Å.", "The following capture's numbers are only for information, and aren't settled, since the energy of one of its two charges isn't. At a charge of 0 the defect can capture a hole from the valence-band top, which frees 1.23 eV. The atoms then move, by 0.8 amu^½ Å in mass-weighted distance, and give 0.06 eV to phonons, so the emission peaks at 1.17 eV. They relax too little within the cell for the phonons' energy to be told from noise, but by a classical estimate the band is 0.13 eV wide at half its height at 300 K. As it came, that energy is 29 meV, for a Huang–Rhys factor of 2.1, which is only for information. The two states' parabolas cross 5.8 eV up, which is the classical barrier to capture without light. Any error in HSE06's gap passes into these energies.", "At a charge of 0 the electron is loosely trapped. In our tests such ones came out up to 1.1 eV deeper than in HSE06, so that charge's energy and levels aren't settled. That charge may be the lowest in mid-gap, so the energy there isn't settled.", "These numbers aren't settled, and are only for information. The charges that came out stable are +1, 0 and −1. With the Fermi level at the valence-band top, the formation energy came out at 1.38 eV at a charge of 0. A localised carrier's energy is from an orbital of the distorted cell without it, and moves with its band edge from r²SCAN to HSE06. Counted from the valence-band top, the runs put the level (+1/0) at 1.23 eV and the level (0/−1) at 2.02 eV. In mid-gap the formation energy came out at 1.16 eV."], "on_the_method": {"known_error": "Twenty donors' levels were 0.15 eV from measured ones on average, but the seven deeper than 0.1 eV were 0.4 off and the worst 1.4; formation energies were 0.5 eV off for Schottky and Frenkel pairs, nearly all in halides, and a like calculation of neutral oxygen vacancies was 0.8 eV off."}}, "run_times": {"this_property": ["Our DFT code, r²SCAN single point, 2 runs (8 atoms): 7 s (48 k-points) and 19 s (192 k-points) on 4 vCPUs (AMD EPYC).", "Our DFT code, r²SCAN single point with band energies, 2 runs (8 atoms, 48 k-points): 14 s (bands at 20 k-points) and 38 s (bands at 41 k-points) on 4 vCPUs.", "Our DFT code, HSE06 single point with band energies (8 atoms, 5×5×5 k-mesh, bands at 7 k-points): 2.3 min on 16 vCPUs (Intel Xeon).", "Our DFT code, r²SCAN single point with band energies (8 atoms, 5×5×5 k-mesh, bands at 4 k-points): 8 s on 4 vCPUs (AMD EPYC).", "Our DFT code, r²SCAN DFPT Γ-point phonons, permittivity and Born charges with their ground state (8 atoms, 5×5×5 k-mesh, further k-points of its own for the field's response): 36 s on 16 vCPUs (Intel Xeon).", "pydefect, finite-size charge corrections, 16 runs: 2 to 3 s each on 4 vCPUs (AMD EPYC), summing to 34 s.", "Its runs, timed or not, include those on the perfect crystal, and any on an element, but not those behind its hull of competing phases."]}}